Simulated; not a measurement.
{"formula": "Sr2MgIr4Ga3", "space_group": "P-4m2", "property": "relaxed structure and formation energy", "method": {"name": "r²SCAN", "program": "our DFT code", "known_error": "On alloys and other crystals with few anions or none in our tests, it missed measured formation enthalpies by 0.05 eV per atom and volumes by 1.5% on average. Its competing phases and elements may have used any of our builds. Put on one zero, their energies agreed within 0.13 meV per atom in nine of ten, but about one magnetic run in fifty ended in another state."}, "notes": ["A learned potential took the relaxation's first steps, and DFT finished it. No distortion of lower symmetry was looked for, except any that an order of spins or orbitals brings, so the crystal may be unstable against one.", "The values with spin–orbit coupling rest on a further run, with no atom moved. All the others leave it out. In our tests on six compounds, our DFT code and VASP differed by 0.01 eV per atom on average in the coupling's effect on the formation energy.", "The hull is built from a list of measured and predicted phases of these elements, in the same method. Most of those were relaxed by a learned potential and then loosely by DFT, which in a few left the potential's cell as it was.", "In our tests the cohesive energies of 22 transition metals missed by 0.4 eV per atom on average, and a compound carries its elements' errors in proportion.", "The states at the Fermi level are averaged over about 0.1 eV.", "A label such as Ir1 counts that element's sites, in the structure's order.", "The formation energy is relative to fcc Sr (ferromagnetic in r²SCAN, unlike the real metal; the moments lower that metal by about 8 meV per Sr atom), hcp Mg, fcc Ir and α-Ga.", "Our list of phases has no other structure of this formula, so none was compared."], "structure": {"cell": {"a": 4.289, "c": 10.465}, "sites": [["Sr", "2g", 0, 0.5, 0.2589], ["Mg", "1a", 0, 0, 0], ["Ir", "1c", 0.5, 0.5, 0.5], ["Ir", "1d", 0, 0, 0.5], ["Ir", "2g", 0, 0.5, 0.8635], ["Ga", "1b", 0.5, 0.5, 0], ["Ga", "2g", 0, 0.5, 0.6221]], "relaxed_in": "r²SCAN", "before_relaxation": {"source": "a calculated one from the Alexandria database", "space_group": "P-4m2", "cell": {"a": 4.318, "c": 10.603}, "sites": [["Sr", "2g", 0, 0.5, 0.2587], ["Mg", "1a", 0, 0, 0], ["Ir", "1c", 0.5, 0.5, 0.5], ["Ir", "1d", 0, 0, 0.5], ["Ir", "2g", 0, 0.5, 0.863], ["Ga", "1b", 0.5, 0.5, 0], ["Ga", "2g", 0, 0.5, 0.6232]]}}, "values": {"formation_energy_eV_per_atom": -0.559, "energy_above_hull_meV_per_atom": 41, "cohesive_energy_eV_per_atom": 4.79, "band_gap_eV": 0.0, "states_at_fermi_level_per_eV_per_atom": 0.29, "unenhanced_sommerfeld_coefficient_mJ_per_K2_per_mol_of_atoms": 0.69, "density_g_per_cm3": 10.16, "volume_Å3_per_atom": 19.25, "magnetic_order": "none", "formation_energy_with_spin_orbit_eV_per_atom": -0.533, "band_gap_with_spin_orbit_eV": 0.0, "states_at_fermi_level_with_spin_orbit_per_eV_per_atom": 0.31, "dimensions_of_bonding": 3, "is_polar": false, "nearest_neighbours_Å": {"Ir–Ga": 2.5, "Mg–Ir": 2.58, "Sr–Ga": 3.28}, "neighbours": {"Sr": "6 Ga (4 at 3.28 and 2 at 3.46 Å), 8 Ir (4 at 3.29 and 4 at 3.31 Å) and 2 Mg at 3.46 Å", "Mg": "4 Ir at 2.58 Å, 4 Ga at 3.03 Å and 4 Sr at 3.46 Å [distorted cuboctahedron]", "Ir1 and Ir2": "4 Ga at 2.50 Å, 4 Ir at 3.03 Å and 4 Sr at 3.31 Å [distorted cuboctahedron]", "Ir3": "3 Ga (1 at 2.53 and 2 at 2.58 Å), 2 Mg at 2.58 Å and 4 Sr at 3.29 Å", "Ga1": "4 Ir at 2.58 Å, 4 Mg at 3.03 Å and 4 Sr at 3.46 Å [distorted cuboctahedron]", "Ga2": "5 Ir (4 at 2.50 and 1 at 2.53 Å) and 4 Sr at 3.28 Å"}, "shortest_distances_of_other_pairs_Å": {"Ga–Ga": 3.97}, "lowest_mixture_of_other_formulas": [{"formula": "SrIr2Ga2", "space_group": "Fddd", "share_of_atoms": 0.5, "formation_energy_eV_per_atom": -0.674, "structure_is_by_analogy": true}, {"formula": "SrIrGa", "space_group": "P4/nmm", "share_of_atoms": 0.3, "formation_energy_eV_per_atom": -0.608, "structure_is_from": "OQMD"}, {"formula": "MgIr", "space_group": "Cmce", "share_of_atoms": 0.2, "formation_energy_eV_per_atom": -0.401, "structure_is_from": "the Materials Project"}], "energy_above_that_mixture_meV_per_atom": 41}, "notes_on_the_results": {"notes": ["No lower state came from starting with parallel spins."]}, "run_times": {"relaxation_and_ground_state": ["The learned potential PET-MAD, first guess at the structure, which DFT may not use (10 atoms): 14 s on 4 vCPUs (AMD EPYC).", "Our DFT code, r²SCAN single point, 5 runs (10 atoms): from 12 s (192 k-points, light settings) to 25 s (432 k-points) on 4 vCPUs (AMD EPYC), summing to 1.8 min.", "Our DFT code, r²SCAN relaxation (10 atoms, 196 k-points, 4 steps): 25 s on 4 vCPUs (AMD EPYC).", "Our DFT code, r²SCAN relaxation (10 atoms, 432 k-points, 5 steps): 18 s on 16 vCPUs (AMD EPYC).", "Our DFT code, r²SCAN single point with band energies (10 atoms, 256 k-points, bands at 115 k-points): 13 s on 16 vCPUs (AMD EPYC).", "Our DFT code, r²SCAN single point with density of states (10 atoms, 147 k-points, 1,176-point k-mesh for the density of states): 12 s on 16 vCPUs (AMD EPYC).", "Our DFT code, r²SCAN+SOC single point with density of states (10 atoms, 147 k-points, 1,176-point k-mesh for the density of states): 45 s on 16 vCPUs (AMD EPYC).", "Together these used 33 vCPU-minutes."]}}